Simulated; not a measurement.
{"formula": "TiMnGe2", "space_group": "Pbam", "property": "relaxed structure and formation energy", "method": {"name": "r²SCAN", "program": "dft", "known_error": "On magnetic metals in our tests, it missed measured formation enthalpies by 0.08 eV per atom and volumes by 2% on average. Its competing phases and elements may have used any of our builds. Put on one zero, their energies agreed within 0.13 meV per atom in nine of ten, but about one magnetic run in fifty ended in another state."}, "notes": ["The hull is built from a list of measured and predicted phases of these elements, in the same method. Most of those were relaxed by a learned potential and then loosely by DFT, which in a few left the potential's cell as it was.", "In our tests the cohesive energies of 22 transition metals missed by 0.4 eV per atom on average, and a compound carries its elements' errors in proportion.", "The states at the Fermi level are averaged over about 0.1 eV.", "A label such as Ti1 counts that element's sites, in the structure's order.", "The formation energy is relative to ω-Ti (lower in r²SCAN than its usual form), antiferromagnetic δ-Mn (lower in r²SCAN than its usual form) and diamond Ge.", "Our list of phases has no other structure of this formula, so none was compared.", "r²SCAN can give a metal moments that are too large, or that the real one lacks, and can choose the wrong order."], "structure": {"cell": {"a": 9.069, "b": 9.955, "c": 7.872}, "sites": [["Ti", "4g", 0.1652, 0.1822, 0], ["Ti", "8i", 0.1686, 0.455, 0.2416], ["Mn", "4e", 0, 0, 0.2469], ["Mn", "8i", 0.0855, 0.7529, 0.2506], ["Ge", "4g", 0.0409, 0.619, 0], ["Ge", "4g", 0.1375, 0.9024, 0], ["Ge", "4h", 0.0343, 0.6173, 0.5], ["Ge", "4h", 0.1407, 0.9116, 0.5], ["Ge", "8i", 0.1679, 0.1835, 0.3372]], "relaxed_in": "r²SCAN", "before_relaxation": {"source": "a calculated one from the Materials Project", "space_group": "Pbam", "cell": {"a": 8.992, "b": 9.912, "c": 7.967}, "sites": [["Ti", "4g", 0.1642, 0.1784, 0], ["Ti", "8i", 0.1695, 0.4533, 0.2415], ["Mn", "4e", 0, 0, 0.2426], ["Mn", "8i", 0.0879, 0.7506, 0.2476], ["Ge", "4g", 0.0399, 0.6203, 0], ["Ge", "4g", 0.1387, 0.8994, 0], ["Ge", "4h", 0.0462, 0.6201, 0.5], ["Ge", "4h", 0.1344, 0.9044, 0.5], ["Ge", "8i", 0.1648, 0.1837, 0.3365]]}}, "values": {"formation_energy_eV_per_atom": -0.4, "energy_above_hull_meV_per_atom": 36, "cohesive_energy_eV_per_atom": 4.32, "band_gap_eV": 0.0, "states_at_fermi_level_per_eV_per_atom": 0.44, "unenhanced_sommerfeld_coefficient_mJ_per_K2_per_mol_of_atoms": 1.04, "density_g_per_cm3": 6.95, "volume_Å3_per_atom": 14.81, "magnetic_order": "antiferromagnetic", "kind_of_order_is_decided_in_this_method": true, "net_moment_μB_per_formula_unit": 0.0, "dimensions_of_bonding": 3, "is_polar": false, "nearest_neighbours_Å": {"Ge–Ge": 2.42, "Mn–Ge": 2.42, "Ti–Ge": 2.64}, "neighbours": {"Ti1": "7 Ge at 2.65 to 2.87 Å, 6 Mn (2 at 3.05 and 4 at 3.08 Å) and 4 Ti at 3.32 Å", "Ti2": "8 Ge at 2.64 to 2.87 Å, 4 Mn at 3.00 to 3.10 Å and 3 Ti (1 at 3.19 and 2 at 3.32 Å)", "Mn1": "6 Ge (2 at 2.48, 2 at 2.51 and 2 at 2.52 Å), 2 Mn at 2.58 Å and 4 Ti (2 at 3.04 and 2 at 3.05 Å) [distorted icosahedron]", "Mn2": "6 Ge at 2.42 to 2.57 Å, 1 Mn at 2.58 Å and 5 Ti at 3.00 to 3.10 Å [distorted icosahedron]", "Ge1": "2 Mn at 2.42 Å, 2 Ge at 2.48 and 2.95 Å and 6 Ti at 2.72 to 2.79 Å", "Ge2": "4 Mn (2 at 2.51 and 2 at 2.52 Å), 5 Ti at 2.64 to 2.87 Å and 1 Ge at 2.95 Å", "Ge3": "1 Ge at 2.42 Å, 2 Mn at 2.43 Å and 4 Ti (2 at 2.84 and 2 at 2.87 Å)", "Ge4": "4 Mn (2 at 2.52 and 2 at 2.57 Å), 2 Ti at 2.70 Å and 6 Ge at 3.00 to 3.13 Å", "Ge5": "3 Mn (1 at 2.44 and 2 at 2.48 Å), 5 Ge (1 at 2.56 and 4 at 2.99 to 3.13 Å) and 3 Ti (1 at 2.65, 1 at 2.81 and 1 at 2.82 Å)"}, "lowest_mixture_of_other_formulas": [{"formula": "TiMnGe", "space_group": "P-62m", "share_of_atoms": 0.75, "formation_energy_eV_per_atom": -0.582, "structure_is_from": "the Materials Project"}, {"formula": "Ge", "share_of_atoms": 0.25}], "energy_above_that_mixture_meV_per_atom": 36}, "notes_on_the_results": {"notes": ["DFT reaches this structure both by itself and after a learned potential has taken the relaxation's first steps. No distortion of lower symmetry was looked for, except any that an order of spins or orbitals brings, so the crystal may be unstable against one.", "The relaxed crystal is itself among the listed phases, one from the Materials Project, and the Materials Project or the COD lists a sample in its space group."]}, "run_times": {"relaxation_and_ground_state": ["The learned potential PET-OMat, first guess at the structure, which DFT may not use (48 atoms): 12 s on 4 vCPUs (Intel Xeon).", "r²SCAN single point, 36 runs: from 20 s (48 atoms, 54 k-points, light settings) to 3.9 min (96 atoms, 72 k-points, spin-polarised) on 16 vCPUs, summing to 42 min.", "r²SCAN relaxation, 5 runs (spin-polarised): from 65 s (48 atoms, 24 k-points, 5 steps) to 4.5 min (96 atoms, 36 k-points, 5 steps) on 16 vCPUs (AMD EPYC), summing to 14 min.", "r²SCAN single point with band energies (96 atoms, 72 k-points, bands at 66 k-points, spin-polarised): 11 min on 16 vCPUs (AMD EPYC).", "Together these used 18 vCPU-hours."]}}